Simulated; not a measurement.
{"formula": "C15H16N2S", "space_group": "P-1", "property": "electric field gradients and quadrupole couplings", "method": {"name": "r²SCAN+rVV10", "program": "dft", "known_error": "In our tests on 74 crystals, 83 quadrupole couplings of various elements lay typically 10% from the measured ones, and within 25% four times in five, though small ones can be far off."}, "notes": ["The gradients are for atoms at rest. Vzz is the tensor's principal value of largest size. A coupling is the size of eQVzz/h, for the isotope's tabulated quadrupole moment Q (Stone, IAEA, INDC(NDS)-0833, 2021). A site's number counts its element's sites in the structure's order.", "Our tests had no ²H, and no ¹⁴N in a molecule. Where water or a CH₃, NH₃ or NH₄ group turns, a measured coupling is an average, and can be far smaller.", "The remaining notes are on the crystal's structure and ground state.", "In a crystal of molecules, the gap in r²SCAN+rVV10 was typically 35 to 45% narrower than by G₀W₀ in our tests."], "values": {"sites": {"C1": {"Vzz_1e21_V_per_m2": 2.24, "asymmetry": 0.25}, "C2": {"Vzz_1e21_V_per_m2": 3.15, "asymmetry": 0.13}, "C3": {"Vzz_1e21_V_per_m2": 2.1, "asymmetry": 0.28}, "C4": {"Vzz_1e21_V_per_m2": 2.17, "asymmetry": 0.36}, "C5": {"Vzz_1e21_V_per_m2": 2.98, "asymmetry": 0.29}, "C6": {"Vzz_1e21_V_per_m2": -3.09, "asymmetry": 0.26}, "C7": {"Vzz_1e21_V_per_m2": 3.16, "asymmetry": 0.02}, "C8": {"Vzz_1e21_V_per_m2": 3.02, "asymmetry": 0.27}, "C9": {"Vzz_1e21_V_per_m2": 2.31, "asymmetry": 0.19}, "C10": {"Vzz_1e21_V_per_m2": -2.85, "asymmetry": 0.14}, "C11": {"Vzz_1e21_V_per_m2": 0.64, "asymmetry": 0.48}, "C12": {"Vzz_1e21_V_per_m2": 2.48, "asymmetry": 0.67}, "C13": {"Vzz_1e21_V_per_m2": 0.65, "asymmetry": 0.09}, "C14": {"Vzz_1e21_V_per_m2": 3.34, "asymmetry": 0.07}, "C15": {"Vzz_1e21_V_per_m2": 2.53, "asymmetry": 0.31}, "H1": {"Vzz_1e21_V_per_m2": 2.87, "asymmetry": 0.07, "isotope": "2H", "quadrupole_coupling_size_MHz": 0.199, "highest_NQR_line_MHz": 0.152}, "H2": {"Vzz_1e21_V_per_m2": 2.83, "asymmetry": 0.08, "isotope": "2H", "quadrupole_coupling_size_MHz": 0.196, "highest_NQR_line_MHz": 0.151}, "H3": {"Vzz_1e21_V_per_m2": 2.84, "asymmetry": 0.06, "isotope": "2H", "quadrupole_coupling_size_MHz": 0.196, "highest_NQR_line_MHz": 0.15}, "H4": {"Vzz_1e21_V_per_m2": 2.86, "asymmetry": 0.05, "isotope": "2H", "quadrupole_coupling_size_MHz": 0.198, "highest_NQR_line_MHz": 0.151}, "H5": {"Vzz_1e21_V_per_m2": 2.86, "asymmetry": 0.09, "isotope": "2H", "quadrupole_coupling_size_MHz": 0.198, "highest_NQR_line_MHz": 0.153}, "H6": {"Vzz_1e21_V_per_m2": 3.48, "asymmetry": 0.19, "isotope": "2H", "quadrupole_coupling_size_MHz": 0.24, "highest_NQR_line_MHz": 0.192}, "H7": {"Vzz_1e21_V_per_m2": 2.72, "asymmetry": 0.03, "isotope": "2H", "quadrupole_coupling_size_MHz": 0.188, "highest_NQR_line_MHz": 0.143}, "H8": {"Vzz_1e21_V_per_m2": 2.82, "asymmetry": 0.04, "isotope": "2H", "quadrupole_coupling_size_MHz": 0.195, "highest_NQR_line_MHz": 0.148}, "H9": {"Vzz_1e21_V_per_m2": 2.79, "asymmetry": 0.03, "isotope": "2H", "quadrupole_coupling_size_MHz": 0.193, "highest_NQR_line_MHz": 0.146}, "H10": {"Vzz_1e21_V_per_m2": 2.77, "asymmetry": 0.03, "isotope": "2H", "quadrupole_coupling_size_MHz": 0.191, "highest_NQR_line_MHz": 0.145}, "H11": {"Vzz_1e21_V_per_m2": 2.92, "asymmetry": 0.08, "isotope": "2H", "quadrupole_coupling_size_MHz": 0.202, "highest_NQR_line_MHz": 0.155}, "H12": {"Vzz_1e21_V_per_m2": 2.74, "asymmetry": 0.03, "isotope": "2H", "quadrupole_coupling_size_MHz": 0.189, "highest_NQR_line_MHz": 0.143}, "H13": {"Vzz_1e21_V_per_m2": 2.84, "asymmetry": 0.05, "isotope": "2H", "quadrupole_coupling_size_MHz": 0.197, "highest_NQR_line_MHz": 0.15}, "H14": {"Vzz_1e21_V_per_m2": 2.88, "asymmetry": 0.22, "isotope": "2H", "quadrupole_coupling_size_MHz": 0.199, "highest_NQR_line_MHz": 0.16}, "H15": {"Vzz_1e21_V_per_m2": 2.81, "asymmetry": 0.04, "isotope": "2H", "quadrupole_coupling_size_MHz": 0.194, "highest_NQR_line_MHz": 0.148}, "H16": {"Vzz_1e21_V_per_m2": 2.87, "asymmetry": 0.08, "isotope": "2H", "quadrupole_coupling_size_MHz": 0.198, "highest_NQR_line_MHz": 0.152}, "N1": {"Vzz_1e21_V_per_m2": -8.66, "asymmetry": 0.2, "Vzz_axis": "at 85° to the line to its nearest atom, an H", "isotope": "14N", "quadrupole_coupling_size_MHz": 4.28, "highest_NQR_line_MHz": 3.42}, "N2": {"Vzz_1e21_V_per_m2": -7.96, "asymmetry": 0.46, "Vzz_axis": "at 84° to the line to its nearest atom, an H", "isotope": "14N", "quadrupole_coupling_size_MHz": 3.94, "highest_NQR_line_MHz": 3.4}, "S": {"Vzz_1e21_V_per_m2": 21.6, "asymmetry": 0.56, "isotope": "33S", "quadrupole_coupling_size_MHz": 36.2, "highest_NQR_line_MHz": 19.0}}}, "structure": {"cell": {"a": 8.284, "b": 8.803, "c": 9.782, "alpha": 111.75, "beta": 99.16, "gamma": 96.72}, "sites": [["C", "2i", 0.004, 0.4888, 0.2135], ["C", "2i", 0.0167, 0.1261, 0.8473], ["C", "2i", 0.0436, 0.6869, 0.6535], ["C", "2i", 0.0765, 0.113, 0.7191], ["C", "2i", 0.1069, 0.614, 0.7498], ["C", "2i", 0.1268, 0.3438, 0.4045], ["C", "2i", 0.1253, 0.1516, 0.9809], ["C", "2i", 0.1756, 0.5209, 0.2718], ["C", "2i", 0.2363, 0.4484, 0.369], ["C", "2i", 0.2474, 0.1265, 0.7251], ["C", "2i", 0.2906, 0.6505, 0.8144], ["C", "2i", 0.2963, 0.1722, 0.4957], ["C", "2i", 0.2928, 0.632, 0.231], ["C", "2i", 0.2953, 0.1644, 0.9866], ["C", "2i", 0.3565, 0.1522, 0.8597], ["H", "2i", -0.0112, 0.0875, 0.6147], ["H", "2i", 0.0437, 0.4562, 0.8636], ["H", "2i", 0.1165, 0.8886, 0.1598], ["H", "2i", 0.0785, 0.1606, 0.0802], ["H", "2i", 0.1275, 0.7677, 0.6237], ["H", "2i", 0.1197, 0.2872, 0.5903], ["H", "2i", 0.3133, 0.762, 0.3112], ["H", "2i", 0.2433, 0.6279, 0.1192], ["H", "2i", 0.3252, 0.5674, 0.869], ["H", "2i", 0.3295, 0.779, 0.8984], ["H", "2i", 0.3685, 0.4731, 0.4169], ["H", "2i", 0.3616, 0.6392, 0.727], ["H", "2i", 0.3792, 0.184, 0.0912], ["H", "2i", 0.4152, 0.0399, 0.5939], ["H", "2i", 0.4143, 0.5954, 0.2322], ["H", "2i", 0.4887, 0.1611, 0.8624], ["N", "2i", 0.1834, 0.2724, 0.5074], ["N", "2i", 0.3178, 0.1025, 0.5978], ["S", "2i", 0.41, 0.1305, 0.3618]], "relaxed_in": "r²SCAN+rVV10", "starting_structure": "a measured one from the Crystallography Open Database"}, "ground_state": {"method": "r²SCAN+rVV10", "program": "dft", "energy_above_hull_meV_per_atom": 146, "magnetic_order": "none"}, "notes_on_the_results": {"notes": ["By Löwdin's projections, N1's p orbital along the axis of Vzz holds 1.62 electrons, and the two across it 1.23 each on average; N2's p orbital along the axis of Vzz holds 1.60 electrons, and the two across it 1.23 each on average. These counts move charge from anions to cations, so they compare only between sites with like neighbours, and to about 0.03 electron. In our tests such counts followed large changes of a gradient, but not always those of about 10%.", "The remaining notes are on the crystal's structure and ground state.", "Its volume ends 10% smaller than in the measured structure from which it began. The calculation leaves out thermal and zero-point expansion."]}, "run_times": {"this_property": ["r²SCAN+rVV10 single point with electric field gradients (68 atoms, 80 k-points): 30 s on 16 vCPUs (Intel Xeon).", "r²SCAN+rVV10 single point (68 atoms, 80 k-points): 1.8 min on 16 vCPUs (Intel Xeon).", "Together these used 36 vCPU-minutes."]}}